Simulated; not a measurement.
{"formula": "CaAcCr2O8", "space_group": "I-4m2", "property": "magnetic ground state among collinear orders", "method": {"name": "r²SCAN+U (U = 1 eV on Cr)", "program": "dft", "known_error": "On oxides and halides with a U in our tests, it told rightly whether a magnet has a net moment or is an antiferromagnet in 158 of 184, missed measured ordered moments by 0.3 μB on average, and gave an order to 10 of 11 that really have none."}, "notes": ["The moments are spins alone, and a site's is that within a sphere whose radius is about 0.4 of its atom's shortest bond.", "A label such as Cr1 counts that element's sites, in the structure's order.", "The values with spin–orbit coupling rest on a further run, with no atom moved and the spins started along c. All the others leave it out."], "caution": "Some of these results are doubtful; see the notes after them.", "values": {"magnetic_order": "antiferromagnetic", "kind_of_order_is_decided_in_this_method": true, "net_moment_μB_per_formula_unit": 0.0, "site_moments_μB": {"Cr1": [0.7, -0.7]}, "with_spin_orbit": {"sizes_of_spin_moments_μB": {"Cr": {"from": 0.0, "to": 0.7}}}, "without_it_on_the_same_k_points": {"sizes_of_spin_moments_μB": {"Cr": {"from": 0.0, "to": 0.7}}}, "list_of_orders": [{"order": "the ground state's order (spins opposed in all of the Cr1–Cr1 pairs at 6.19 Å, none at 6.52 Å and none at 7.44 Å)", "energy_meV_per_magnetic_atom": -2.9}, {"order": "spins opposed in half of the Cr1–Cr1 pairs at 6.19 Å, all at 6.52 Å and half at 7.44 Å", "energy_meV_per_magnetic_atom": -0.2}, {"order": "parallel spins", "energy_meV_per_magnetic_atom": 0}, {"order": "spins opposed in half of the Cr1–Cr1 pairs at 6.19 Å, all at 6.52 Å and all at 7.44 Å", "energy_meV_per_magnetic_atom": 1.6}]}, "structure": {"cell": {"a": 7.439, "c": 6.52}, "sites": [["Ca", "2a", 0, 0, 0], ["Cr", "2b", 0, 0, 0.5], ["Cr", "2c", 0, 0.5, 0.25], ["Ac", "2d", 0, 0.5, 0.75], ["O", "8i", 0.1736, 0, 0.3322], ["O", "8i", 0.3237, 0, 0.9025]], "relaxed_in": "r²SCAN+U (U = 1 eV on Cr)", "starting_structure": "a calculated one from the Alexandria database"}, "ground_state": {"method": "r²SCAN+U", "program": "dft", "energy_above_hull_meV_per_atom": 45}, "notes_on_the_results": {"notes": ["By their coarse meshes of k-points, the list's energies can be several meV off.", "Spins are opposed in all of the Cr1–Cr1 pairs at 6.19 Å and in none at 6.52 Å. The spins form alternating (100) layers, 3.7 Å apart.", "This is the lowest state found from 13 collinear starts. The list's distances and energies, per magnetic atom, are from rougher runs with fewer k-points, on the structure relaxed from parallel spins. With the two compared states relaxed and with the full k-points, this state lies 3.5 meV per magnetic atom below parallel spins. The list leaves out further states, from +2.4 up. In the list, the state at 0 is a metal. The atoms that count as magnetic here are half of the Cr.", "The electrons with a U may settle in several states, and this is the lowest that a search found in this cell. A run that starts from free atoms' orbitals, with high parallel spins, ends instead in a metal. That lies 11 meV per atom above the lowest state that a search of the orbitals finds, with both on a starting guess that a learned potential had relaxed and DFT hadn't.", "In our tests on oxides of tetravalent or pentavalent Cr, so narrow a gap in r²SCAN with a U was typically a quarter of HSE06's. So it may be several times too narrow, though the only one that we could set against measurement was too wide."]}}